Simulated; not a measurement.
{"material": "amorphous Ni₇₀Si₃₀", "family": "amorphous metals", "design": {"base": "Ni", "second": "Si", "second_percent": 30, "third": null, "third_percent": 0, "fourth": null, "fourth_percent": 0}, "nominal_atomic_percent": {"Ni": 70.0, "Si": 30.0}, "method": "One cell of this glass, which learned potentials quenched from the melt and DFT then relaxed. One cell's values scatter about the glass's. So fast a quench leaves more disorder than a real glass has, and the composition may really crystallise or unmix. VASP then calculated the cells in r²SCAN at one k-point, without spin. A cell counts as relaxed if no force is over 0.15 eV/Å. For the moduli, our DFT code relaxed the atoms of this cell further, to a tolerance of 0.01 eV/Å, in r²SCAN at one k-point, at VASP's volume and with spin treated as in VASP. No atom moved by more than 0.04 Å. Our DFT code then relaxed the atoms again under each of six strains, at ±1%. A cell gives no moduli if an atom then moves by over 0.15 Å. One k-point is coarse for a metal, so a finer mesh could move the moduli either way. The moduli are Voigt's averages, an upper bound. Neighbours are counted within the mean of their solid-angle shells, and their means are over the atoms. The mean bond length averages each kind of bond's median. The formation energy is from the elements' crystals and molecules, whose runs had their own cutoff and k-meshes, with no correction.", "check_against_measurements": {"summary": "Against measurements on amorphous metals, this method's mean error, and its root-mean-square error in a change, were: density 3% high and 9% (31 cases); Young's modulus 9% low and 17% (58 cases, and 2 with no value). Over amorphous materials of all sorts, they were 1% high and 2% for 50 bond lengths, and 1% high and 13% for 53 coordination numbers. No formation energy or thermal conductivity was compared. Magnetisations were compared almost only for alloys rich in Fe, Co and Ni. The spins start parallel, so a dilute alloy can keep a moment here and really be no ferromagnet, as Co₄₅Y₅₅ did, with 0.12 T. Moduli for which DFT relaxed the atoms under strain, as here, weren't compared with measurements. In those that were, a learned potential proposed how the atoms shift, which relaxes them less fully, and so gives stiffer values. So this record's method is probably further below measured moduli, on average, than that comparison shows.", "properties": {"density": {"bar": "missed, with an error in a change of 9%, against a bar of 5.5% and 80% for predicting no change", "least_change_taken_as_resolved": "10%"}, "Young's modulus": {"bar": "unchecked", "least_change_taken_as_resolved": "22%"}}}, "atoms_in_the_cell": {"Ni": 70, "Si": 30}, "density_g_per_cm3": 7.559, "youngs_modulus_gpa": 129.58, "mean_coordination": 12.04, "mean_bond_length_angstrom": 2.469, "formation_energy_ev_per_atom": -0.377, "bulk_modulus_gpa": 206.521, "shear_modulus_gpa": 46.43, "failures": [], "structure_from_the_learned_potential": {"cubic_cell_side_angstrom": 10.307, "positions_angstrom": {"Ni": [[3.339, 3.708, 7.185], [4.194, 1.347, 0.775], [6.793, 2.035, 5.61], [9.323, 1.913, 5.428], [5.586, 6.521, 8.93], [3.678, 0.04, 8.982], [5.449, 2.554, 7.784], [3.059, 7.354, 5.062], [7.791, 8.612, 0.584], [1.746, 7.499, 9.974], [1.409, 9.258, 1.352], [5.81, 7.469, 1.09], [1.505, 5.456, 3.707], [9.748, 0.295, 7.382], [9.714, 8.05, 8.795], [5.753, 0.141, 7.114], [9.476, 2.869, 3.091], [3.661, 4.523, 4.614], [2.904, 7.409, 2.461], [7.931, 6.307, 9.821], [5.739, 3.264, 3.742], [3.913, 5.989, 7.156], [9.337, 5.971, 7.539], [9.627, 1.464, 9.44], [1.692, 9.21, 3.99], [5.127, 8.181, 3.414], [2.836, 9.129, 6.909], [4.91, 3.67, 1.486], [0.982, 4.453, 7.748], [7.013, 5.734, 4.12], [9.336, 4.968, 1.004], [3.396, 1.175, 6.894], [1.481, 1.81, 8.246], [9.851, 7.415, 1.002], [5.131, 8.075, 6.976], [2.18, 1.067, 2.312], [7.891, 9.965, 8.782], [9.53, 9.65, 4.897], [1.328, 9.61, 8.874], [6.897, 6.369, 6.699], [1.584, 2.849, 3.909], [9.416, 5.363, 3.341], [1.223, 0.59, 5.81], [1.431, 5.702, 1.143], [3.172, 0.892, 4.508], [8.681, 8.17, 6.552], [5.151, 5.837, 2.727], [3.825, 6.212, 0.471], [6.661, 2.943, 10.143], [5.646, 8.946, 9.386], [0.604, 3.49, 9.996], [0.02, 4.266, 5.419], [7.844, 0.757, 0.768], [6.774, 8.766, 5.122], [8.123, 4.047, 6.597], [7.705, 1.89, 7.919], [0.019, 1.318, 1.402], [9.474, 9.541, 2.4], [7.328, 4.131, 2.102], [0.436, 7.111, 5.235], [8.677, 7.66, 3.732], [5.693, 4.39, 6.016], [4.554, 4.297, 9.343], [5.533, 0.486, 3.804], [7.908, 1.027, 3.481], [1.565, 6.956, 7.611], [2.671, 3.267, 0.786], [5.705, 9.918, 1.368], [8.721, 4.047, 9.044], [3.681, 8.78, 0.546]], "Si": [[8.765, 2.835, 0.781], [3.187, 4.981, 2.375], [6.255, 1.862, 1.97], [6.602, 4.534, 8.219], [0.636, 7.481, 2.937], [3.6, 7.862, 8.697], [6.063, 5.303, 0.489], [0.276, 0.885, 3.666], [9.789, 9.681, 0.063], [7.844, 0.145, 6.222], [3.732, 2.498, 3.006], [7.788, 6.532, 1.946], [4.604, 2.423, 5.541], [7.314, 7.888, 8.312], [9.797, 2.734, 7.512], [2.468, 5.142, 9.297], [5.139, 6.501, 5.143], [8.744, 6.091, 5.424], [1.674, 2.749, 6.124], [4.41, 9.437, 5.319], [7.918, 3.627, 4.419], [1.99, 5.442, 5.933], [0.603, 8.827, 6.691], [0.767, 3.823, 2.022], [1.866, 0.948, 0.054], [3.593, 2.312, 9.052], [3.629, 9.693, 2.641], [0.034, 5.91, 9.517], [5.965, 0.853, 9.418], [7.231, 9.209, 2.853]]}}, "structure_relaxed_by_dft": {"cubic_cell_side_angstrom": 10.284, "positions_angstrom": {"Ni": [[3.306, 3.706, 7.15], [4.163, 1.425, 0.774], [6.752, 2.023, 5.605], [9.319, 1.917, 5.397], [5.584, 6.508, 8.929], [3.666, 0.017, 9.014], [5.432, 2.539, 7.731], [3.02, 7.333, 5.035], [7.776, 8.558, 0.533], [1.75, 7.505, 9.923], [1.434, 9.259, 1.356], [5.806, 7.454, 1.127], [1.472, 5.421, 3.682], [9.729, 0.298, 7.33], [9.751, 8.011, 8.756], [5.809, 0.125, 7.14], [9.48, 2.893, 3.023], [3.649, 4.549, 4.587], [2.871, 7.39, 2.49], [7.931, 6.224, 9.873], [5.719, 3.28, 3.761], [3.891, 6.011, 7.14], [9.162, 5.946, 7.613], [9.599, 1.417, 9.404], [1.684, 9.192, 3.955], [5.048, 8.246, 3.412], [2.828, 9.063, 6.899], [4.92, 3.708, 1.513], [0.93, 4.468, 7.737], [6.991, 5.637, 4.17], [9.399, 4.884, 1.04], [3.435, 1.119, 6.871], [1.494, 1.796, 8.169], [9.846, 7.369, 0.967], [5.17, 8.093, 7.007], [2.139, 1.184, 2.269], [7.885, 9.923, 8.743], [9.553, 9.591, 4.887], [1.291, 9.664, 8.852], [6.847, 6.351, 6.683], [1.515, 2.808, 3.96], [9.389, 5.386, 3.343], [1.27, 0.592, 5.784], [1.452, 5.67, 1.107], [3.192, 0.899, 4.45], [8.634, 8.165, 6.548], [5.164, 5.864, 2.78], [3.844, 6.17, 0.483], [6.644, 2.918, 10.149], [5.659, 8.924, 9.39], [0.626, 3.368, 9.949], [10.266, 4.279, 5.392], [7.798, 0.706, 0.78], [6.733, 8.806, 5.092], [8.07, 4.015, 6.57], [7.668, 1.89, 7.912], [10.226, 1.213, 1.411], [9.436, 9.417, 2.407], [7.34, 4.141, 2.11], [0.402, 7.101, 5.205], [8.565, 7.638, 3.797], [5.629, 4.395, 6.044], [4.58, 4.286, 9.288], [5.548, 0.517, 3.782], [7.942, 0.981, 3.479], [1.553, 6.936, 7.574], [2.767, 3.445, 0.621], [5.655, 9.939, 1.344], [8.705, 3.988, 9.064], [3.706, 8.656, 0.574]], "Si": [[8.741, 2.783, 0.777], [3.2, 5.035, 2.378], [6.269, 1.891, 2.001], [6.617, 4.513, 8.226], [0.599, 7.451, 2.93], [3.603, 7.841, 8.67], [6.065, 5.29, 0.499], [0.249, 0.862, 3.644], [9.761, 9.616, 0.069], [7.847, 0.165, 6.17], [3.665, 2.595, 3.015], [7.809, 6.521, 1.962], [4.559, 2.448, 5.525], [7.361, 7.813, 8.359], [9.754, 2.718, 7.504], [2.523, 5.209, 9.174], [5.126, 6.545, 5.131], [8.724, 6.058, 5.458], [1.612, 2.769, 6.125], [4.417, 9.461, 5.352], [7.921, 3.549, 4.387], [1.967, 5.415, 5.905], [0.605, 8.808, 6.67], [0.912, 3.705, 1.969], [1.802, 1.056, 0.038], [3.603, 2.294, 8.993], [3.568, 9.754, 2.569], [0.059, 5.857, 9.497], [5.957, 0.856, 9.403], [7.174, 9.161, 2.809]]}}, "run_times": ["tight r²SCAN relaxation in our DFT code, 6 runs (100 atoms): 15 to 64 s each on 16 vCPUs (AMD EPYC, Intel Xeon).", "r²SCAN relaxations in our DFT code at a strain of each sign, 19 runs (100 atoms): 35 to 211 s each on 16 vCPUs (AMD EPYC, Intel Xeon)."]}